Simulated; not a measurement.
{"formula": "Ca3SnTe4", "space_group": "P4/mmm", "property": "point defect", "of": {"defect": "Ca vacancy", "site": ["Ca", "1a", 0, 0, 0]}, "method": {"name": "HSE06 supercell at one k-point, with the atoms held where r²SCAN+rVV10 left them after a search in PBEsol, and corrected for its size", "program": "VASP 6.6.1, with our DFT code for the band gap and the permittivities, and pydefect 0.10.1 for the correction"}, "notes": ["At a charge of 0 or above, the vacancy's holes can bond the anions around it in many ways. So further starting structures brought those anions together, or moved one towards the empty site. The most promising new structures, if any, were also relaxed in r²SCAN+rVV10, and count where it finds them clearly lower. A still lower one isn't ruled out.", "A shallow level's depth isn't the hybrid's own, since the model takes its mass and permittivity from the study in r²SCAN.", "The remaining notes are on the crystal's structure and ground state.", "Without spin–orbit coupling, a narrow gap in r²SCAN+rVV10 of a compound of Sb, Te, Hg or Tl can be too wide as well as too narrow.", "With spin–orbit coupling a gap in r²SCAN+rVV10 is usually too narrow, so it needn't be nearer the real one than the gap without."], "caution": "Some of these results are doubtful; see the notes after them.", "structure": {"cell": {"a": 4.486, "c": 12.738}, "sites": [["Ca", "1a", 0, 0, 0], ["Ca", "2h", 0.5, 0.5, 0.2498], ["Sn", "1b", 0, 0, 0.5], ["Te", "1c", 0.5, 0.5, 0], ["Te", "1d", 0.5, 0.5, 0.5], ["Te", "2g", 0, 0, 0.2499]], "relaxed_in": "r²SCAN+rVV10", "starting_structure": "a calculated one, made by putting other elements into a structure from the Materials Project or the Crystallography Open Database and relaxing it with the learned potential PET-OMat"}, "values": {"host_band_gap_eV": 0.97, "stable_charges": [0, -1, -2], "transition_levels": [{"charges": "0/-1", "above_valence_band_eV": 0.0, "below_conduction_band_eV": 0.97, "kind": "shallow acceptor"}, {"charges": "-1/-2", "above_valence_band_eV": 0.0, "below_conduction_band_eV": 0.97, "kind": "shallow acceptor"}]}, "ground_state": {"method": "r²SCAN+rVV10", "program": "our DFT code", "energy_above_hull_meV_per_atom": 12, "magnetic_order": "none"}, "notes_on_the_results": {"notes": ["Charges from +2 to −2 were calculated, in a supercell of 48 atoms whose images lie 10.0 Å apart. There, at one mean-value k-point, away from Γ, VASP relaxed 24 defect structures with PBEsol, and then, with r²SCAN+rVV10, the best at each charge that the defect held. A relaxation stops, often at its first step in the second functional, once it is predicted to gain under 4 meV more in the first or 8 meV in the second, and that gain is counted. One that runs out of steps may have up to 50 meV left. The size correction (after Kumagai and Oba) uses a static permittivity taken as 20 to over 200 by axis. In our DFT code's perturbation theory with r²SCAN a polar vibration is too near zero in frequency to fix the permittivity, and that vibration is taken as real and very soft. Of two sites it is on the one that is lowest at a charge of −2, by 0.04 eV in PBEsol. Its other charges were started only there, and on another site its levels may differ.", "VASP then ran HSE06 on two of the defect's structures and on the perfect cell, with the atoms held. Those are the states that were stable in r²SCAN or might become so, and the hybrid hasn't tested any other charge. The valence-band top is the perfect cell's highest level, moved by r²SCAN's step from its k-point to the true top, and the gap of 1.0 eV is HSE06's by our DFT code. These values leave out spin–orbit coupling, which narrows the ground state's gap by 0.14 eV.", "As the Fermi level rises through the gap, the defect's charge goes from 0 to −1, then −2. (0/−1) is shallow: no deeper state of its hole was found, and a hydrogen-like model with a calculated band mass of 0.14 free-electron masses binds it by under 0.01 eV. (−1/−2) is shallow: no deeper state of its hole was found, and a hydrogen-like model with a calculated band mass of 0.14 free-electron masses binds it by under 0.01 eV. No positive state was found to be stable in the gap.", "Counting from the valence-band top, the study from r²SCAN+rVV10's energies, in the same gap, has (0/−1) shallow, under 0.01 eV from the valence-band top by a hydrogen-like model; (−1/−2) shallow, under 0.01 eV from the valence-band top by a hydrogen-like model.", "At a charge of −2, its 6 nearest Te (at first 3.18 Å away) move about 0.05 Å outwards.", "In HSE06 some of the charge is in a band at a charge of −1, so that state is left out.", "These further numbers aren't settled. A state at a charge of −1 isn't counted, since some of the charge is in a band. If it is counted, then by HSE06's own states, at −1 and −2, (−1/−2) lies 0.44 eV inside the valence band. The energy of so spread a hole depends on the cell. At its one k-point, the perfect crystal's highest filled level lies 0.53 eV below the valence-band top, and the hole gains up to 0.09 eV by exchange with itself."], "on_the_method": {"known_error": "This sort of defect wasn't checked systematically, but donors' levels deeper than 0.1 eV were 0.3 eV from measured ones on average, and anion vacancies' 0.5 eV."}}, "run_times": {"this_property": ["Our DFT code, r²SCAN single point, 2 runs (8 atoms): 7 s (32 k-points) and 12 s (144 k-points) on 4 vCPUs (AMD EPYC).", "Our DFT code, r²SCAN single point with band energies, 2 runs (8 atoms, 100 k-points): 11 s (bands at 4 k-points) and 20 s (bands at 69 k-points) on 4 vCPUs (AMD EPYC).", "Our DFT code, HSE06 single point with band energies (8 atoms, 72 k-points, bands at 2 k-points): 60 s on 16 vCPUs (Intel Xeon).", "Our DFT code, r²SCAN single point with band energies (8 atoms, 147 k-points, bands at 4 k-points): 13 s on 4 vCPUs (Intel Xeon).", "Our DFT code, r²SCAN DFPT Γ-point phonons, permittivity and Born charges with their ground state (8 atoms, 100 k-points, 972-point k-mesh for the density and further k-points of its own for the field's response): 2.0 min on 16 vCPUs (Intel Xeon).", "Our DFT code, r²SCAN DFPT Γ-point phonons with their ground state (8 atoms, 384 k-points): 84 s on 16 vCPUs (Intel Xeon).", "pydefect, finite-size charge corrections, 25 runs: 2 to 6 s each on 4 vCPUs, summing to 85 s.", "Its runs, timed or not, include those on the perfect crystal, and the semilocal search for the defect's structures."]}}